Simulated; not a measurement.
{"formula": "KAg2IrCl6", "space_group": "R-3", "property": "Bader charges", "method": {"name": "r²SCAN+rVV10, with Bader's analysis of the density", "program": "our DFT code", "known_error": "In our tests on over 100 crystals, our DFT code's and VASP's mean charges of an element differed by 0.01 e in the median, and by about 0.3 e at most, in perchlorates, where our DFT code's match a calculation with all the electrons."}, "notes": ["A Bader charge is not an oxidation state: in a salt it's usually smaller, and in an alloy it also counts how the atoms share the space.", "Our own script averages the atoms' charges, and gives any maximum of the density on a bond between two like atoms of a non-metal or metalloid to those atoms.", "The values leave out spin–orbit coupling.", "The remaining notes are on the crystal's structure and ground state.", "r²SCAN+rVV10 puts Cu's and Ag's filled d levels too high, so such a compound's gap is typically 1 to 2 eV too narrow, and can close."], "values": {"mean_charges_e": {"K": 0.87, "Ag": 0.59, "Ir": 1.08, "Cl": -0.52}, "mean_basin_volumes_Å3": {"K": 21.5, "Ag": 20.2, "Ir": 14.7, "Cl": 28.2}}, "structure": {"cell": {"a": 6.665, "c": 20.228}, "sites": [["K", "3a", 0, 0, 0], ["Ag", "6c", 0, 0, 0.1815], ["Ir", "3b", 0, 0, 0.5], ["Cl", "18f", 0.0095, 0.2924, 0.5672]], "relaxed_in": "r²SCAN+rVV10", "starting_structure": "a calculated one from the Alexandria database"}, "ground_state": {"method": "r²SCAN+rVV10", "program": "our DFT code", "energy_above_hull_meV_per_atom": 35, "magnetic_order": "none"}, "notes_on_the_results": {"notes": ["The basins leave out 5% of the cell, where the density is under 0.001 electrons per bohr³."]}, "run_times": {"this_property": ["Our DFT code, r²SCAN+rVV10 single point with Bader charges (10 atoms, 196 k-points): 51 s on 4 vCPUs (Intel Xeon)."]}}